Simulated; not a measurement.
{"formula": "Rb3Sc3US8", "space_group": "R-3m", "property": "magnetic ground state among collinear orders", "method": {"name": "r²SCAN+rVV10", "program": "dft", "known_error": "On compounds of Ce, Yb and the actinides in our tests, it told rightly whether a magnet has a net moment or is an antiferromagnet in 29 of 41, and gave moments to 30 of 43 that have no magnetic order. Its competing phases and elements may have used any of our builds. Put on one zero, their energies agreed within 0.13 meV per atom in nine of ten, but about one magnetic run in fifty ended in another state."}, "notes": ["The moments are spins alone, and a site's is that within a sphere whose radius is about 0.4 of its atom's shortest bond.", "The values with spin–orbit coupling rest on a further run, with no atom moved and the spins started along c. All the others leave it out. A small change in an actinide's spin doesn't show that the coupling matters little.", "A partly filled 5f shell has several states in r²SCAN, and a calculation can end in one that is up to 0.1 eV per atom above the lowest, with another gap and another ranking of the magnetic orders.", "The moments on uranium are the spins alone, without the orbital moment, which opposes the spin and is usually as large or larger. The real moments on uranium, and their order, may be quite different, or they may vanish.", "The fillings of the 5f orbitals in these states weren't compared, so some of the difference between them may not be a coupling of the spins.", "r²SCAN puts the filled 5f levels of uranium too high and the empty ones too low, so the real gap may be much wider than r²SCAN's."], "caution": "Some of these results are doubtful; see the notes after them.", "structure": {"cell": {"a": 7.686, "c": 22.988}, "sites": [["Rb", "9d", 0.5, 0, 0.5], ["Sc", "9e", 0.5, 0, 0], ["U", "3a", 0, 0, 0], ["S", "6c", 0, 0, 0.2726], ["S", "18h", 0.161, 0.839, 0.6046]], "relaxed_in": "r²SCAN+rVV10", "starting_structure": "a calculated one from the Alexandria database"}, "values": {"magnetic_order": "antiferromagnetic", "kind_of_order_is_decided_in_this_method": true, "net_moment_μB_per_formula_unit": 0.0, "site_moments_μB": {"U": [1.88, -1.88]}, "with_spin_orbit": {"sizes_of_spin_moments_μB": {"U": 1.74}}, "without_it_on_the_same_k_points": {"sizes_of_spin_moments_μB": {"U": 1.88}}, "list_of_orders_from_another_structure_or_filling": [{"order": "the ground state's order (spins opposed in half of the U–U pairs at 7.67 Å and none at 8.85 Å)", "energy_meV_per_magnetic_atom": -69}, {"order": "spins opposed in none of the U–U pairs at 7.67 Å and all at 8.85 Å", "energy_meV_per_magnetic_atom": -48}, {"order": "spins opposed in all of the U–U pairs at 7.67 Å and all at 8.85 Å", "energy_meV_per_magnetic_atom": -9.1}, {"order": "spins opposed in all of the U–U pairs at 7.67 Å and none at 8.85 Å", "energy_meV_per_magnetic_atom": -8.9}, {"order": "parallel spins", "energy_meV_per_magnetic_atom": 0}]}, "ground_state": {"method": "r²SCAN+rVV10", "program": "dft", "energy_above_hull_meV_per_atom": 4}, "notes_on_the_results": {"notes": ["By their coarse meshes of k-points, the list's energies can be several meV off.", "The runs in the list of orders had another structure, spin state or filling of the orbitals than the ground state, so their energies don't measure the coupling of its spins.", "Spins are opposed in 2/3 of the U–U pairs at 7.69 Å and in 1/3 at 8.85 Å. The spins form alternating (101) layers, 6.4 Å apart. With its spins parallel, the net moment is 2.00 μB per formula unit, which counts the spin outside the spheres too.", "This is the lowest state found from 12 collinear starts. The list's distances and energies, per U, are from rougher runs with fewer k-points, on one structure close to the final one. With the two compared states relaxed and with the full k-points, this state lies 23 meV per U below parallel spins. In the list, the state at 0 is a metal.", "Parallel spins gain 64 meV per U on leaving the crystal's symmetry, under which the electrons share a degenerate level's orbitals equally. That comes from filling some of those orbitals rather than others, together with the distortion, and mostly from the filling if the atoms hardly move. The comparison of the orders allows for it.", "Spin–orbit coupling, which the search of orders leaves out, splits an f shell's levels by itself, so the real crystal may gain nothing by distorting.", "A distortion to a lower symmetry strains the crystal by up to 0.3%, which is averaged out in the structure that is given."]}}